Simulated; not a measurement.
{"formula": "Na5Y4Si4O16F", "space_group": "I-4", "property": "lattice thermal conductivity", "of": {"temperature_K": 600}, "method": {"name": "the phonons' Boltzmann equation with three-phonon, four-phonon and isotope scattering, and wave-like tunnelling between branches, on forces from r²SCAN", "program": "The DFT code, phono3py 4.13 and FourPhonon 1.3, with our own scripts for the force constants", "known_error": "In our tests near 300 K, some in PBEsol, crystals that were too anharmonic for this method or had imaginary modes came out at 0.3 to 4 times the measured value."}, "notes": ["The crystal is taken as perfectly ordered, and any mixing of its elements on one kind of site, as in a solid solution, would usually lower the conductivity, and greatly if their masses differ widely.", "An element's sites are numbered in the order in which the structure lists them.", "Wavevectors q are in the reciprocal axes of the conventional cell.", "The remaining notes are on the crystal's structure and ground state.", "The gap in r²SCAN is typically 20 to 30% too narrow, by our tests."], "caution": "Some of these results are doubtful; see the notes after them.", "values": {"conductivity_W_per_m_K": null}, "structure": {"cell": {"a": 11.556, "c": 5.401}, "sites": [["Na", "2a", 0, 0, 0], ["Na", "8g", 0.0891, 0.3946, 0.489], ["Y", "8g", 0.1154, 0.8177, 0.476], ["Si", "8g", 0.1037, 0.2471, 0.9887], ["O", "8g", 0.0338, 0.2076, 0.741], ["O", "8g", 0.0486, 0.1853, 0.2316], ["O", "8g", 0.1093, 0.3873, 0.0183], ["O", "8g", 0.2036, 0.7638, 0.0667], ["F", "2b", 0, 0, 0.5]], "relaxed_in": "r²SCAN", "starting_structure": "a calculated one from the Materials Project"}, "ground_state": {"method": "r²SCAN", "program": "dft", "energy_above_hull_meV_per_atom": 3, "magnetic_order": "none"}, "notes_on_the_results": {"notes": ["The conductivity isn't settled, since the calculation gives its phonons a mean width of 9.1% of their frequencies, which is too wide for the method, whose limit is 8%. That width may be the method's error, since the crystal has stiff bonds, with phonons up to 1037 cm⁻¹, and where such bonds swing, as in a molecular ion, this method can overstate four-phonon scattering. Without four-phonon scattering, whose calculated rates are unsure once they are so high, the mean width would be 4.4%. The fitted force constants give no imaginary phonon.", "The solution itself came to 1.29 W/(m K), as a mean over directions. That and the figures below may be far off, and count as no values. In our tests, crystals that were too anharmonic mostly came out at 0.4 to 0.9 times their measured conductivities, but CuI at 4 times. The force constants were fitted to the forces in 70 randomly displaced supercells, with Born charges found by perturbation theory with r²SCAN.", "By direction, the solution came to 1.22 W/(m K) in the plane of a and b, and 1.43 along c.", "The heat capacity is 3.12 MJ/(m³ K). In displacements as large as classical thermal motion's, the cubic forces are 20% of the harmonic ones. The strongest bonds set that figure, which says little of a loosely held atom. Over all the modes, most of which carry little heat, the phonons' widths are on average 9.1% of their frequencies, and would be 4.4% without four-phonon scattering. Four-phonon collisions make 29% of the scattering of those that carry the heat.", "Half of the heat is carried by phonons below 58 cm⁻¹, and nine tenths below 322, in a spectrum that reaches 1037 and whose widest gap runs from 574 to 856. Half is carried by free paths of over 5.6 nm, in modes that hold 0.38% of the heat capacity. Half is carried by phonons that are faster than 3.3 km/s, and half by those that live longer than 1.5 ps. These medians follow whichever modes still carry the heat, so more scattering can raise them.", "By frequency, in steps of 100 cm⁻¹ from zero, the shares of the heat are 73, 8, 7, 5, 1 and 2%, with 3% above 600. By branch, counted from the lowest at each wavevector, the first 6 carry 27, 33, 13, 1, 1 and 0%, and the other 84 together 26%.", "These are the 8 modes with the largest shares of the heat on this mesh of 162 wavevectors, each with its number of equivalent wavevectors, its frequency, speed and lifetime, and their joint share: branch 2 at q = (1/3, 0, 1/9), ×8, 46 cm⁻¹, 3.6 km/s, 2.9 ps, 7.2%; branch 2 at q = (1/3, 0, 0), ×4, 35 cm⁻¹, 3.5 km/s, 4.8 ps, 6.9%; branch 1 at q = (1/3, 0, 1/9), ×8, 41 cm⁻¹, 3.3 km/s, 3.0 ps, 6.2%; branch 3 at q = (1/3, 0, 0), ×4, 64 cm⁻¹, 6.1 km/s, 1.3 ps, 6.1%; branch 1 at q = (1/3, 0, 0), ×4, 34 cm⁻¹, 3.5 km/s, 4.0 ps, 5.9%; branch 2 at q = (0, 0, 1/9), ×2, 25 cm⁻¹, 3.7 km/s, 8.1 ps, 4.1%; branch 1 at q = (0, 0, 1/9), ×2, 25 cm⁻¹, 3.7 km/s, 8.1 ps, 4.1%; branch 2 at q = (1/3, 1/3, 1/9), ×8, 58 cm⁻¹, 3.5 km/s, 1.9 ps, 3.8%. The modes nearest Γ also stand for the longer waves that the mesh misses, so their shares, and those of the lowest frequencies, depend on the mesh. The four-phonon rates are sampled at random, so the lifetime and share of a mode that is scattered mostly that way can be far off.", "It would be 25% higher without four-phonon scattering, the same with one isotope of each element, and the same by relaxation times, which treat every collision as resisting the flow. Tunnelling between modes gives 61% of it, or 0.79 W/(m K), which is left out of the shares of the heat above. Our own correction for the longest sound waves, which phono3py's mesh samples poorly, gives 8% of the conductivity. In grains of 100 nm, whose walls scatter every phonon, it is 1.24 W/(m K), or 96% as much. That includes 0.79 W/(m K) of tunnelling, which was calculated again with the walls' scattering added to the modes' widths. Of the heat in those grains, tunnelling aside, half is carried below 61 cm⁻¹ and nine tenths below 327, and the lowest three branches carry 70%. With tunnelling, the conductivity within such a grain is 1.18 W/(m K) along a, 1.18 along b and 1.37 along c. Tunnelling isn't calculated again for the mean values without four-phonon scattering and with one isotope of each element, but is held at 0.79 W/(m K).", "By the fitted force constants, the lowest optical mode at Γ is 89 cm⁻¹, moving the atoms mostly along c, with 77% of its kinetic energy on Na (50% on Na1 and 27% on Na2); and the lowest mode of the waves that double the cell, at q = (1/2, 1/2, 0), is 59 cm⁻¹, moving the atoms mostly along c, with 50% of its kinetic energy on Y, 30% on O (10% on O1) and 12% on Si. A mode can be low because its atoms are heavy, so these shares needn't show which atom is held most loosely.", "At 600 K its phonons are strongly damped. Heat then also shifts their frequencies, which is left out, and can change the value by a third or more. The widths and the four-phonon share may be too high, and the conductivity too low, since the crystal has stiff bonds, with phonons up to 1037 cm⁻¹, and where such bonds swing, as in a molecular ion, this method can overstate four-phonon scattering.", "A separate calculation of its harmonic spectrum, by frozen waves, found no imaginary mode at its own wavevectors."]}, "run_times": {"this_property": ["Drawing of randomly displaced supercells: 3 s on 4 vCPUs (AMD EPYC).", "r²SCAN single point, 74 runs: from 9 s (90 atoms, 6 k-points) to 48 s (150 atoms, 2×2×2 k-mesh) on 16 vCPUs (AMD EPYC), summing to 24 min.", "r²SCAN DFPT permittivity and Born charges with their ground state (30 atoms, 24 k-points, further k-points of its own for the field's response): 19 s on 16 vCPUs (AMD EPYC).", "phono3py and FourPhonon, phonon Boltzmann transport with three-phonon scattering and randomly sampled four-phonon processes, after a fit of force constants to given forces (30 atoms, 162 three-phonon q-points): 7.0 min on 16 vCPUs (AMD EPYC).", "Together these used 8.4 vCPU-hours."]}}